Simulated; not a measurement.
{"property": "capture of carriers at a defect's level", "host": "α-Al₂O₃", "formula": "Al2O3", "space_group": "R-3c", "defect": "an interstitial Al", "symbol": "Al_i", "level": "(+1/0)", "method": "Every value is calculated by DFT, and not measured, in our plane-wave PAW DFT code. Each is under its method's name: the screened hybrid HSE06; DD-r²SCAN, which is r²SCAN with a share of 1/ε∞ = 0.322 of unscreened exact exchange; the middle-range hybrid HISS; or plain r²SCAN, whose gap is too narrow. The cell has 190 sites, on r²SCAN's lattice, with one mean-value k-point and smooth cutoffs centred on 510 eV (HSE06 and HISS) and 540 eV (DD-r²SCAN and r²SCAN). Each charge's start came from a search of many sites, shapes and spins in r²SCAN and HSE06. HSE06 relaxed those starts. To find two states that a downhill path joins, one charge's structure is then given the other charge and relaxed. Each method relaxed both states at those spins, and followed each along the line through the minima, with closed shells kept unpolarised. Lower electronic states were searched for at both minima's structures, and not at the other points. The points take a looser SCF tolerance than the default, which moved a test's energy by under 0.2 meV. Where the carrier leaves its orbital on the defect, the difference of the two curves is extended as a straight line. Levels have Kumagai and Oba's correction (Phys. Rev. B 89, 195205), and count from that method's own band edges. The ions beyond the cell are added, as a second vibration that a point charge displaces, to the relaxation energies, Huang–Rhys factors, light, barriers and cross-sections. Cross-sections follow Alkauskas, Yan and Van de Walle (Phys. Rev. B 90, 075202), on each method's anharmonic curves. All take HSE06's electron–phonon coupling with the bands within 26 meV of the edge, uncorrected for the cell's charge, and a point charge's Sommerfeld factor at HSE06's harmonic mean mass. That analysis is by our own code. There is no spin–orbit coupling, dispersion term, vibrational entropy or narrowing of the gap by vibrations.", "lab_check": {"result": "This kind missed most of the marks that were set before it was compared with measurements. Only its levels passed. The figures are HSE06's, mostly for Si, Ge and GaN, and no gate oxide or silicon nitride was checked.", "levels": "Passed in HSE06 and DD-r²SCAN, and missed in the other two. 55 of 57 were found, and missed by 0.13 eV on average (10% of the gap), and by up to 0.67. DD-r²SCAN's missed by 0.13, HISS's by 0.18 and r²SCAN's by 0.28. Differences within a host missed by 0.14 eV, which is 90% of their mean size, though those over 0.2 eV had the right sign in 93% of pairs. The only three in oxides (Ga₂O₃ and ZnO) were all about 0.4 eV too shallow (34 to 71% of their depth). HSE06's gaps of GaN and AlN are 8% too narrow, and the other hybrids' 5 to 16% too wide. Oxides' gaps may be further off.", "relaxation_energies": "Missed. 20 were too large by 0.17 eV on average (53% of the measured mean), as an offset and not a factor, and the other hybrids' were larger still. In GaN about 0.07 eV of that comes from how the measured ones are defined. Changes within a host were good to 28%, and those over 0.1 eV had the right sign in 96% of pairs. Ten phonon energies were 37% too low, largely as they leave out the ions beyond the cell.", "light": "Missed. All 16 energies were too low, by 0.45 eV on average (17%; DD-r²SCAN's missed by 12% and HISS's by 11%) and by up to 1.3 in ZnO, though changes over 0.2 eV within a host all had the right sign. Ten widths in GaN were within 11% on average, but their order was unreliable.", "cross_sections": "Missed badly. 30 of 44 got a value. The 16 that release under three times their relaxation energy were off by a median factor of 10, and by up to 10⁵. The other 14 were off by a median factor of about 6,000, and by up to 10¹⁰ or more, nearly all too low, as were all 7 at attractive centres.", "barriers": "Missed. The cross-sections' own had a value for only 11, which missed by 0.02 eV on average, or as much as their size. Of the 16 classical barriers on the curves, 8 were under 0.1 eV, and the rest were 0.12 to 2.3 eV. So a high barrier or a small cross-section here doesn't show that the real capture is slow."}, "known_error": "A random sample, of 69 levels of 25 defects, was repeated in HSE06 in a cell about twice as large, at one k-point. In gaps over 2 eV the levels moved by 0.3% of the gap on average, the relaxation energies by 1.5% of their mean and the barriers by 5% of theirs. In narrower gaps those were 1.3%, 7% and 27%, the last mostly in a few cases. Cross-sections typically moved under twofold, but at worst by over 10⁵ (in Ge). By the later, fuller set of those repeats, about one in nine distances between the minima, and one in seven Huang–Rhys factors, moved by 10% or more. Searching 26 crossings in all coordinates changed their barriers by about 20% of their mean, and lowered 5 by over 0.1 eV. In a small cell, VASP's HSE06 repeated 172 sums of the two relaxation energies to 0.3% of their mean in the wider gaps, and to 0.5% in the narrower. In one more it ended in another electronic state, and was 55% higher. A barrier that rests on an extended curve is rough. Searching 47 defects again, with three times the random moves, found a state that was over 0.1 eV lower at 5 of their 154 stable charges (3%), all in oxides.", "definitions": "Q is the mass-weighted distance along the straight line from the higher charge's minimum (x = 0) to the lower's (x = 1). A charge's relaxation energy is its energy at the other's structure above its own minimum. Its phonon energy is from the cell's curvature along Q about that minimum, and its Huang–Rhys factor counts the phonons in its relaxation. A barrier on the curves is the least classical energy at which the two states meet, with the carrier at its band's edge. Tunnelling or a crossing off the line can make a real activation energy far lower, and a repulsive centre's field adds to it. Marcus's is (released − λ)²/4λ, for the mean relaxation energy λ, where the two are within twofold. A capture is inverted if it releases more than the final charge's relaxation energy. Light's energies are vertical ones, between the level and that band's edge. They're given where they lie in the gap and both charges keep the carrier on the defect, and don't show that it glows. A width is at half height, for a Gaussian. It takes one vibration along the line for all those in the cell, and so is narrower than they would give wherever soft and stiff ones both take part. A cross-section is for direct capture by many phonons alone, into one final structure, and is the coefficient over √(3kT/m), with the density-of-states mass. It leaves out capture through excited or hydrogen-like states, other vibrations, Auger capture and light, so a real one can be far larger. The carrier is taken to be in its band, though many oxides trap holes by themselves. A host's atom between the sites, with an empty site beside it, has sometimes just swung aside by about 1 Å, with its bonds whole. A small v is a vacancy.", "notes_with_values_in_HSE06_unless_they_name_another_method": ["Some of these results are doubtful; see the notes after them."], "band_gap_eV": {"HSE06": 8.11, "DD-r²SCAN": 10.15, "HISS": 9.45, "r²SCAN": 7.15}, "level_above_valence_band_eV": {"HSE06": 7.06, "DD-r²SCAN": 8.12, "HISS": 7.77, "r²SCAN": 6.21}, "distance_between_the_minima_u½Å": {"HSE06": 2.8, "DD-r²SCAN": 2.97, "HISS": 3.0, "r²SCAN": 2.83}, "longest_move_of_an_atom_Å": {"HSE06": 0.43, "DD-r²SCAN": 0.47, "HISS": 0.47, "r²SCAN": 0.44}, "part_of_each_relaxation_energy_from_ions_beyond_the_cell_eV": 0.39, "states": [{"charge": 1, "net_spin_μB": 0, "structure_in_HSE06": "One Al lies between the sites, with 6 O at 1.80 to 2.03 Å. One Al lies between the sites, with 3 O at 1.75 Å and 1 Al at 2.22 Å. A 6-fold site of Al is empty, 1.60 Å from the Al and 1.34 Å from the Al. Those two atoms are 2.94 Å apart. Of the host's other atoms, these have drawn apart: Al–O from 1.97 to 3.02 Å, Al–O from 1.97 to 3.02 Å and Al–O from 1.97 to 3.02 Å.", "relaxation_energy_eV": {"HSE06": 2.33, "DD-r²SCAN": 2.62, "HISS": 2.68, "r²SCAN": 2.24}, "phonon_energy_meV": {"HSE06": 52, "DD-r²SCAN": 53, "HISS": 53, "r²SCAN": 52}, "Huang_Rhys_factor": {"HSE06": 41.0, "DD-r²SCAN": 46.0, "HISS": 47.0, "r²SCAN": 39.0}}, {"charge": 0, "net_spin_μB": 1, "structure_in_HSE06": "One Al lies between the sites, with 3 O at 1.81 Å. One Al lies between the sites, with 3 O at 1.80 Å and 1 Al at 2.23 Å. A 6-fold site of Al is empty, 1.17 Å from the Al and 1.24 Å from the Al. Those two atoms are 2.42 Å apart. Of the host's other atoms, these have drawn apart: Al–O from 1.97 to 2.94 Å, Al–O from 1.97 to 2.94 Å and Al–O from 1.97 to 2.94 Å.", "relaxation_is_a_rough_one_from_an_extended_curve_in": "HSE06, DD-r²SCAN, HISS and r²SCAN", "relaxation_energy_eV": {"HSE06": 2.49, "DD-r²SCAN": 2.62, "HISS": 2.66, "r²SCAN": 2.38}, "phonon_energy_meV": {"HSE06": 54, "DD-r²SCAN": 54, "HISS": 54, "r²SCAN": 53}, "Huang_Rhys_factor": {"HSE06": 43.0, "DD-r²SCAN": 45.0, "HISS": 46.0, "r²SCAN": 41.0}}], "electron_capture": {"reaction": "Al_i(+1) + e⁻ → Al_i(0)", "centre": "attractive", "energy_released_eV": {"HSE06": 1.05, "DD-r²SCAN": 2.02, "HISS": 1.67, "r²SCAN": 0.94}, "barrier_rests_on_an_extended_curve_in": "HSE06, DD-r²SCAN, HISS and r²SCAN", "barrier_on_the_curves_eV": {"DD-r²SCAN": 0.04}, "Marcus's_barrier_eV": {"HSE06": 0.19, "DD-r²SCAN": 0.03, "HISS": 0.09, "r²SCAN": 0.2}, "absorbed_light_that_frees_the_carrier_eV": {"HSE06": 3.39, "DD-r²SCAN": 4.65, "HISS": 4.35, "r²SCAN": 3.18}, "no_cross_section": "No usable electron–phonon coupling was obtained."}, "hole_capture": {"reaction": "Al_i(0) + h⁺ → Al_i(+1)", "centre": "neutral", "energy_released_eV": {"HSE06": 7.06, "DD-r²SCAN": 8.12, "HISS": 7.77, "r²SCAN": 6.21}, "barrier_on_the_curves_eV": {"HSE06": "over 2.5", "DD-r²SCAN": "not found, as the level stops moving", "HISS": "not found, as the level stops moving", "r²SCAN": "over 2.5"}, "Marcus's_barrier_eV": {"HSE06": 2.24, "DD-r²SCAN": "over 2.5", "HISS": 2.44, "r²SCAN": 1.65}, "emitted_light_eV": {"HSE06": 4.73, "DD-r²SCAN": 5.5, "HISS": 5.09, "r²SCAN": 3.97}, "its_width_at_0_K_eV": {"HSE06": 0.71, "DD-r²SCAN": 0.74, "HISS": 0.76, "r²SCAN": 0.67}, "no_cross_section": "No usable electron–phonon coupling was obtained."}, "agreement_between_methods": {"the_level_lies": {"in the gap's upper half": "HSE06, DD-r²SCAN, HISS and r²SCAN"}, "the_lower_barrier_on_the_curves_is": {"the electron's": "HSE06 and r²SCAN"}, "the_electron's_capture_is": {"not inverted": "HSE06, DD-r²SCAN, HISS and r²SCAN"}, "the_hole's_capture_is": {"inverted": "HSE06, DD-r²SCAN, HISS and r²SCAN"}, "range_of_λ_among_the_hybrids_as_percent_of_its_mean": 10}, "atoms_in_HSE06": {"orbital_that_takes_the_carrier": "By Löwdin's projections at x = 0.5 and one k-point, which can make like atoms differ, it has 33% on Al2 (mostly p), 23% on Al1 (mostly p), 6% on O5 (mostly p), 6% on O6 (mostly p) and 6% on O4 (mostly p), and 3% on the half of the atoms that is furthest from the defect.", "bonds_and_near_distances_that_change_most_Å_from_+1_to_0": ["Al1–Al2 2.94 → 2.42", "Al1–O9 2.030 → 2.386", "Al1–O7 2.030 → 2.386", "Al1–O8 2.030 → 2.386", "O5–Al4 1.943 → 1.877", "O6–Al6 1.943 → 1.877", "Al5–O4 1.943 → 1.877"], "columns": "atom | place at x = 0, in Å from the defect's middle | move to x = 1, in Å | moments at x = 0 and 1, in μB | Bader charges likewise", "nearest_atoms": ["Al1 | 0.00 0.00 -1.51 | 0.00 0.00 0.42 | 0.00 0.28 | 2.57 2.40", "Al2 | 0.00 0.00 1.43 | 0.00 0.00 -0.10 | 0.00 0.27 | 2.40 2.31", "O1 | 0.95 -1.45 1.18 | 0.01 -0.08 0.07 | 0.00 0.05 | -1.74 -1.74", "O2 | -1.73 -0.10 1.18 | -0.07 0.04 0.07 | 0.00 0.05 | -1.74 -1.75", "O3 | 0.78 1.54 1.18 | 0.07 0.04 0.07 | 0.00 0.05 | -1.74 -1.75", "O4 | -0.93 1.40 -0.86 | -0.07 0.09 -0.04 | 0.00 0.06 | -1.73 -1.74", "O5 | -0.75 -1.51 -0.86 | -0.04 -0.11 -0.04 | 0.00 0.06 | -1.73 -1.74", "O6 | 1.68 0.11 -0.86 | 0.11 0.01 -0.04 | 0.00 0.06 | -1.73 -1.74", "O7 | 0.70 1.36 -2.85 | 0.01 0.06 -0.02 | 0.00 0.00 | -1.74 -1.73", "O8 | -1.52 -0.07 -2.85 | -0.06 -0.02 -0.02 | 0.00 0.00 | -1.74 -1.73", "O9 | 0.82 -1.28 -2.85 | 0.05 -0.04 -0.02 | 0.00 0.00 | -1.74 -1.73", "Al3 | 0.00 0.00 3.65 | 0.00 0.00 -0.09 | 0.00 0.01 | 2.37 2.32", "Al4 | -0.03 -2.81 -2.11 | 0.00 0.00 -0.02 | 0.00 0.00 | 2.59 2.59", "Al5 | -2.42 1.44 -2.11 | 0.00 0.00 -0.02 | 0.00 0.00 | 2.59 2.59", "Al6 | 2.46 1.38 -2.11 | 0.00 0.00 -0.02 | 0.00 0.00 | 2.59 2.59"], "Bader_electrons_on_no_atom_in_the_whole_cell": [1.12, 1.58]}, "curves_in_HSE06": {"columns": "x | Q in u½Å | the cell's energy in eV above its own minimum, of Al_i(+1) | of Al_i(0). Brackets mark a point that the curve leaves out, as one charge's electrons are changing their state there or before it, and a dash one that wasn't obtained.", "points": ["-0.91 | -2.54 | 2.624 | (3.723)", "-0.69 | -1.93 | 1.422 | (2.546)", "-0.47 | -1.31 | 0.621 | (1.766)", "-0.25 | -0.69 | 0.162 | (1.321)", "0.00 | 0.00 | 0.000 | (1.153)", "0.25 | 0.70 | 0.150 | (1.046)", "0.50 | 1.40 | 0.567 | 0.576", "0.75 | 2.10 | 1.197 | 0.158", "1.00 | 2.80 | 1.938 | 0.000", "1.24 | 3.48 | 2.723 | 0.168", "1.45 | 4.06 | 3.526 | 0.619", "1.66 | 4.66 | 4.568 | 1.384", "1.91 | 5.37 | 6.259 | 2.580"]}, "host_crystal": {"primitive_cell_Å": ["-4.7596 0.0000 0.0000", "2.3798 -4.1219 0.0000", "-2.3798 1.3740 4.3321"], "supercell_matrix": [[-2, -3, -1], [0, 2, -1], [3, 0, -1]], "nearest_image_Å": 12.7, "means_over_directions_in_r²SCAN": {"optical_permittivity": 3.1, "static_permittivity": 10.1, "mean_longitudinal_optical_phonon_meV": 108}, "masses_of_one_band_and_valley_in_HSE06": {"electron": {"density_of_states": 0.38, "harmonic_mean": 0.38}, "hole": {"density_of_states": 2.1, "harmonic_mean": 0.9}}}, "notes_on_the_results": {"notes_with_values_in_HSE06_unless_they_name_another_method": ["This Al_i(+1) lies 0.25 eV above the lowest that was found at that charge, and so is metastable. The level between the two charges' lowest states is at 7.31 eV from the valence band's edge.", "At the other charge's structure Al_i(+1) has a lower electronic state than the one whose values are given: by 0.31 eV in HSE06 (net spin 0 μB), 0.68 eV in DD-r²SCAN (net spin 2 μB), 0.58 eV in HISS (net spin 0 μB) and 0.43 eV in r²SCAN (net spin 0 μB).", "In DD-r²SCAN and HISS the level stops moving along the line before it reaches the valence band. An excited state, which an extended curve may follow, or other motions could still take it there, so this doesn't show that holes are captured slowly."]}, "run_times": ["HSE06 relaxation and search for lower electronic states in our DFT code, 4 runs (191 atoms): 18 to 20 s each on one H100.", "HSE06 in our DFT code: both charges' relaxations, the points of both curves, and the searches for lower electronic states (191 atoms): 154 s on one H100.", "HSE06 relaxation of the perfect supercell, and band edges in the primitive cell, in our DFT code (190 atoms): 22 s on one H200.", "DD-r²SCAN in our DFT code: both charges' relaxations, the points of both curves, and the searches for lower electronic states (191 atoms): 258 s on one H100.", "DD-r²SCAN relaxation of the perfect supercell, and band edges in the primitive cell, in our DFT code (190 atoms): 14 s on one H200.", "HISS in our DFT code: both charges' relaxations, the points of both curves, and the searches for lower electronic states (191 atoms): 225 s on one H100.", "HISS relaxation of the perfect supercell, and band edges in the primitive cell, in our DFT code (190 atoms): 28 s on one H200.", "r²SCAN in our DFT code: both charges' relaxations, the points of both curves, and the searches for lower electronic states (191 atoms): 1,020 s on 32 vCPUs (AMD EPYC 9755).", "r²SCAN relaxation of the perfect supercell, and band edges in the primitive cell, in our DFT code (190 atoms): 12 s on 32 vCPUs (AMD EPYC)."]}